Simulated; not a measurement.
{"formula": "AgGaTe2", "space_group": "I-42d", "property": "Seebeck coefficient against doping and temperature", "of": {"carriers": "holes"}, "method": {"name": "Boltzmann equation at a constant relaxation time, on HSE06's bands with spin–orbit coupling, as our own script fitted them to its levels and r²SCAN's", "program": "The DFT code and BoltzTraP2 26.3.1", "known_error": "In our tests on 16 doped crystals with gaps under 1 eV in r²SCAN, it missed 66 measured coefficients by 20 μV/K in the median, and nine in ten by under 70."}, "notes": ["BoltzTraP2 interpolated the bands from 111 k-points that symmetry leaves distinct, and misses further points near the edges by about 2 meV.", "Each mass is that of one parabolic band with as many holes and the same conductivity or Seebeck coefficient.", "The values without an axis are for grains of all orientations side by side.", "While one sign of carrier conducts, the coefficient depends on how the relaxation time changes with energy, and not on its length. The second set of values has scattering in proportion to the density of states, which in doped crystals missed measurements by more, nearly always falling short, and sometimes had the wrong sign.", "Doping only moves the Fermi level in the static crystal's bands, which is crude at 10²¹ per cm³. Phonon drag and polarons are left out, and whether the crystal can be so doped or so heated isn't calculated.", "The remaining notes are on the crystal's structure and ground state.", "r²SCAN+rVV10 puts Cu's and Ag's filled d levels too high, so such a compound's gap is typically 0.6 to 1.1 eV too narrow, and can close.", "With spin–orbit coupling a gap in r²SCAN+rVV10 is usually too narrow, so it needn't be nearer the real one than the gap without."], "caution": "Some of these results are doubtful; see the notes after them.", "values": {"net_doping_per_cm3": [1e+18, 1e+19, 1e+20, 1e+21], "seebeck_coefficient_microvolt_per_K": {"300 K": [370, 199, 92, 29], "600 K": [513, 322, 162, 57], "900 K": [589, 395, 215, 82]}, "seebeck_coefficient_with_scattering_by_density_of_states_microvolt_per_K": {"300 K": [275, 106, 39, 3], "600 K": [401, 213, 81, 9], "900 K": [458, 286, 123, 18]}, "seebeck_coefficient_by_axis_microvolt_per_K": {"a": {"300 K": [397, 220, 96, 27], "600 K": [529, 335, 165, 54], "900 K": [595, 401, 216, 77]}, "c": {"300 K": [342, 171, 84, 32], "600 K": [488, 300, 155, 63], "900 K": [577, 384, 213, 91]}}, "conductivity_over_relaxation_time_1e18_per_ohm_m_s": {"300 K": [0.076, 0.69, 5.7, 42], "600 K": [0.061, 0.6, 5.5, 41], "900 K": [0.054, 0.54, 5.1, 38]}, "conductivity_over_relaxation_time_by_axis_1e18_per_ohm_m_s": {"a": {"300 K": [0.059, 0.58, 5.7, 42], "600 K": [0.057, 0.56, 5.5, 40], "900 K": [0.053, 0.52, 5.1, 38]}, "c": {"300 K": [0.11, 0.91, 5.6, 43], "600 K": [0.071, 0.68, 5.5, 42], "900 K": [0.058, 0.57, 5.1, 40]}}, "undoped_seebeck_coefficient_microvolt_per_K": {"600 K": -535, "900 K": -343}, "undoped_seebeck_coefficient_with_scattering_by_density_of_states_microvolt_per_K": {"600 K": -875, "900 K": -590}, "undoped_seebeck_coefficient_by_axis_microvolt_per_K": {"a": {"600 K": -553, "900 K": -345}, "c": {"600 K": -503, "900 K": -339}}, "undoped_conductivity_over_relaxation_time_1e18_per_ohm_m_s": {"600 K": 8.2e-05, "900 K": 0.0047}, "undoped_conductivity_over_relaxation_time_by_axis_1e18_per_ohm_m_s": {"a": {"600 K": 7.9e-05, "900 K": 0.0046}, "c": {"600 K": 8.8e-05, "900 K": 0.005}}, "undoped_carriers_of_each_sign_per_cm3": {"600 K": 280000000000000.0, "900 K": 1.9e+16}, "fermi_level_below_the_valence_band_top_eV": {"300 K": [-0.04, 0.03, 0.15, 0.44], "600 K": [-0.16, -0.04, 0.12, 0.42], "900 K": [-0.31, -0.13, 0.08, 0.4]}, "conductivity_mass_in_electron_masses": {"300 K": [0.37, 0.41, 0.49, 0.67], "600 K": [0.46, 0.47, 0.52, 0.69], "900 K": [0.52, 0.52, 0.56, 0.73]}, "seebeck_mass_in_electron_masses": {"300 K": [0.38, 0.44, 0.7, 0.96], "600 K": [0.58, 0.61, 0.73, 0.96], "900 K": [0.71, 0.72, 0.79, 0.95]}, "highest_power_factor_over_relaxation_time_1e10_W_per_m_K2_s": {"300 K": 4.9, "600 K": 16, "900 K": 29}, "doping_at_that_power_factor_per_cm3": {"300 K": 1e+20, "600 K": 3e+20, "900 K": 4e+20}, "seebeck_coefficient_at_that_power_factor_microvolt_per_K": {"300 K": 79, "600 K": 108, "900 K": 127}, "with_a_coefficient_of_at_least_100_microvolt_per_K": {"highest_power_factor_over_relaxation_time_1e10_W_per_m_K2_s": {"300 K": 4.6}, "doping_at_that_power_factor_per_cm3": {"300 K": 8e+19}, "seebeck_coefficient_at_that_power_factor_microvolt_per_K": {"300 K": 100}}, "gap_of_these_bands_eV": 1.05}, "structure": {"cell": {"a": 6.327, "c": 12.05}, "sites": [["Ag", "4a", 0, 0, 0], ["Ga", "4b", 0, 0, 0.5], ["Te", "8d", 0.2684, 0.25, 0.125]], "relaxed_in": "r²SCAN+rVV10", "starting_structure": "a measured one from the Crystallography Open Database"}, "ground_state": {"method": "r²SCAN+rVV10", "program": "dft", "energy_above_hull_meV_per_atom": 0, "magnetic_order": "none"}, "notes_on_the_results": {"notes": ["The bands are r²SCAN's, corrected by a fit to HSE06's own levels at 35 k-points. Near the edges the fit misses a point that is left out of it by about 2 meV, on average.", "The bands have a gap of 1.05 eV, against a gap of 0.62 eV in r²SCAN with spin–orbit coupling.", "Within 0.3 eV of their top, the valence bands have maxima at Γ (one valley) and at Γ (one valley, 0.12 eV lower).", "The undoped values hang on the gap, and the coefficient above all on the assumption that electrons and holes have the same relaxation time. At 600 and 900 K they hold only for a perfect crystal, since a real one's defects can outnumber so few carriers. At 600 K the coefficient can be tens of μV/K off, since the sums count no state over 18 kT from the Fermi level. At 300 K the gap is too wide for the sums to give them.", "The highest power factor is sought among the dopings of 10¹⁷ to 10²¹ per cm³ that give the coefficient the carriers' own sign, and leave the Fermi level within 0.5 eV of the gap. At 300 K its coefficient is under 100 μV/K in size, so the carriers' own conduction of heat would leave a poor thermoelectric.", "The remaining notes are on the crystal's structure and ground state.", "Learned potentials relaxed some other structures of this formula and put them higher, and DFT didn't calculate them, so one may still be lower."]}, "run_times": {"this_property": ["r²SCAN single point, 2 runs (8 atoms): 5 s (36 k-points) and 12 s (147 k-points) on 4 vCPUs (AMD EPYC).", "r²SCAN single point with band energies, 2 runs (8 atoms, 5×5×5 k-mesh): 9 s (bands at 3 k-points) and 23 s (bands at 61 k-points) on 4 vCPUs (AMD EPYC).", "r²SCAN+SOC single point with band energies, 4 runs (8 atoms, 75 k-points): from 20 s (bands at 20 k-points) to 36 s (bands at 59 k-points) on 16 vCPUs (AMD EPYC), summing to 1.7 min.", "r²SCAN+SOC single point with band energies (8 atoms, 75 k-points, bands at 5 k-points): 1.9 min on 4 vCPUs (AMD EPYC).", "Gaussian-process model of a hybrid's correction to the bands, 3 runs: 1 s each on 4 vCPUs (Intel Xeon), summing to 3 s.", "HSE06+SOC single point with band energies, 2 runs (8 atoms, 16 k-points, light settings): 4.5 min (bands at 12 k-points) and 19 min (bands at 18 k-points) on 16 vCPUs (AMD EPYC).", "BoltzTraP2, band interpolation and Boltzmann transport (8 atoms, 10 bands, 111 irreducible k-points): 6 s on 4 vCPUs (Intel Xeon).", "BoltzTraP2, band interpolation and search for valleys (8 atoms, 10 bands, 111 irreducible k-points): 7 s on 4 vCPUs (Intel Xeon).", "Together these used 6.9 vCPU-hours."]}}